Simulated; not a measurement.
{"formula": "Ca2Pd3AuIn2", "space_group": "P3m1", "property": "Bader charges", "method": {"name": "r²SCAN, with Bader's analysis of the density", "program": "our DFT code", "known_error": "In our tests on over 100 crystals, our DFT code's and VASP's mean charges of an element differed by 0.01 e in the median, and by about 0.3 e at most, in perchlorates, where our DFT code's match a calculation with all the electrons."}, "notes": ["Sites are numbered by element in the order of the structure's list, and are given only where an element's atoms differ by 0.05 e or more.", "A Bader charge is not an oxidation state: in a salt it's usually smaller, and in an alloy it also counts how the atoms share the space.", "Our own script averages the atoms' charges, and gives any maximum of the density on a bond between two like atoms of a non-metal or metalloid to those atoms.", "Electrons between the atoms, as in an electride, count as an atom's unless the density has a maximum there.", "The values leave out spin–orbit coupling."], "values": {"mean_charges_e": {"Ca": 1.4, "Pd": -0.83, "Au": -1.03, "In": 0.36}, "charges_of_unlike_sites_e": {"In1": 0.32, "In2": 0.41}, "mean_basin_volumes_Å3": {"Ca": 13.4, "Pd": 23.2, "Au": 27.2, "In": 21.9}}, "structure": {"cell": {"a": 4.62, "c": 9.059}, "sites": [["Ca", "1a", 0, 0, 0], ["Ca", "1b", "1/3", "2/3", 0.4947], ["Pd", "1a", 0, 0, 0.3274], ["Pd", "1a", 0, 0, 0.6617], ["Pd", "1b", "1/3", "2/3", 0.1679], ["Au", "1b", "1/3", "2/3", 0.8384], ["In", "1c", "2/3", "1/3", 0.2492], ["In", "1c", "2/3", "1/3", 0.7321]], "relaxed_in": "r²SCAN", "starting_structure": "a calculated one from the Open Quantum Materials Database"}, "ground_state": {"method": "r²SCAN", "program": "our DFT code", "energy_above_hull_meV_per_atom": 35, "magnetic_order": "none"}, "run_times": {"this_property": ["Our DFT code, r²SCAN single point with Bader charges (8 atoms, 576 k-points): 34 s on 4 vCPUs (AMD EPYC)."]}}